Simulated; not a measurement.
{"formula": "Sr3CaMn2Ti2O12", "space_group": "Cmm2", "property": "relaxed structure and formation energy", "method": {"name": "r²SCAN+U (U = 1.7 eV on Mn and 1.4 eV on Ti)", "program": "dft", "known_error": "On oxides and halides with a U in our tests, it missed measured formation enthalpies by 0.03 eV per atom and volumes by 1% on average. Its competing phases and elements may have used any of our builds. Put on one zero, their energies agreed within 0.13 meV per atom in nine of ten, but about one magnetic run in fifty ended in another state."}, "notes": ["A learned potential took the relaxation's first steps, and DFT finished it. No distortion of lower symmetry was looked for, except any that an order of spins or orbitals brings, so the crystal may be unstable against one.", "The hull is built from a list of measured and predicted phases of these elements, in the same method. Most of those were relaxed by a learned potential and then loosely by DFT, which in a few left the potential's cell as it was.", "The energies of the metals with a U, and of O₂, F₂ and Cl₂, each have a shift that is fitted to measured formation enthalpies.", "A label such as Sr1 counts that element's sites, in the structure's order.", "The formation energy is relative to fcc Sr (ferromagnetic in r²SCAN, unlike the real metal; the moments lower that metal by about 8 meV per Sr atom), fcc Ca, Mn's fitted energy, Ti's fitted energy and O₂'s fitted energy.", "In our tests on oxides, the gap in r²SCAN with a U missed measured ones by 0.5 eV on average, and was about as often too wide as too narrow.", "r²SCAN+U can choose the wrong magnetic order, or give one to a crystal that really has none."], "caution": "Some of these results are doubtful; see the notes after them.", "structure": {"cell": {"a": 10.861, "b": 10.862, "c": 7.679}, "sites": [["Sr", "4d", 0.2474, 0, 0], ["Sr", "4d", 0.2478, 0, 0.4951], ["Sr", "4e", 0, 0.2476, -0.0006], ["Ca", "4e", 0, 0.2429, 0.4895], ["Mn", "2a", 0, 0, 0.2483], ["Mn", "2a", 0, 0, 0.7453], ["Mn", "4c", 0.25, 0.25, 0.2484], ["Ti", "2b", 0, 0.5, 0.249], ["Ti", "2b", 0, 0.5, 0.7455], ["Ti", "4c", 0.25, 0.25, 0.7445], ["O", "2a", 0, 0, 0.4973], ["O", "2a", 0, 0, 0.9998], ["O", "2b", 0, 0.5, 0.4972], ["O", "2b", 0, 0.5, 0.9996], ["O", "4c", 0.25, 0.25, 0.003], ["O", "4c", 0.25, 0.25, 0.4935], ["O", "8f", 0.1219, 0.1234, 0.7448], ["O", "8f", 0.123, 0.1259, 0.2526], ["O", "8f", 0.1254, 0.3742, 0.7469], ["O", "8f", 0.1267, 0.372, 0.251]], "relaxed_in": "r²SCAN+U (U = 1.7 eV on Mn and 1.4 eV on Ti)", "before_relaxation": {"source": "a calculated one from the Materials Project", "space_group": "Cmm2", "cell": {"a": 11.019, "b": 11.02, "c": 7.784}, "sites": [["Sr", "4d", 0.2471, 0, 0], ["Sr", "4d", 0.247, 0, 0.4946], ["Sr", "4e", 0, 0.2471, 0.0002], ["Ca", "4e", 0, 0.2466, 0.4938], ["Mn", "2a", 0, 0, 0.2486], ["Mn", "2a", 0, 0, 0.746], ["Mn", "4c", 0.25, 0.25, 0.2484], ["Ti", "2b", 0, 0.5, 0.2486], ["Ti", "2b", 0, 0.5, 0.746], ["Ti", "4c", 0.25, 0.25, 0.7456], ["O", "2a", 0, 0, 0.4982], ["O", "2a", 0, 0, 0.9965], ["O", "2b", 0, 0.5, 0.4968], ["O", "2b", 0, 0.5, 0.998], ["O", "4c", 0.25, 0.25, 0], ["O", "4c", 0.25, 0.25, 0.4946], ["O", "8f", 0.1229, 0.1244, 0.7448], ["O", "8f", 0.124, 0.1266, 0.2503], ["O", "8f", 0.1247, 0.3742, 0.7452], ["O", "8f", 0.1256, 0.3729, 0.2497]]}}, "values": {"formation_energy_eV_per_atom": -2.981, "energy_above_hull_meV_per_atom": 28, "band_gap_eV": 0.93, "density_g_per_cm3": 5.14, "volume_Å3_per_atom": 11.32, "magnetic_order": "ferrimagnetic", "kind_of_order_is_decided_in_this_method": true, "net_moment_μB_per_formula_unit": 3.0, "dimensions_of_bonding": 3, "is_polar": true, "nearest_neighbours_Å": {"Mn–O": 1.88, "Ti–O": 1.91, "Ca–O": 2.59, "Sr–O": 2.68}, "neighbours": {"Sr1, Sr2 and Sr3": "12 O at 2.68 to 2.75 Å [SrO₁₂ cuboctahedron]", "Ca": "12 O at 2.59 to 2.79 Å [CaO₁₂ cuboctahedron]", "Mn1, Mn2 and Mn3": "6 O at 1.88 to 1.95 Å [MnO₆ octahedron]", "Ti1, Ti2 and Ti3": "6 O at 1.91 to 1.99 Å [TiO₆ octahedron]", "O1": "2 Mn at 1.90 and 1.91 Å (180° apart), 2 Ca at 2.64 Å and 2 Sr at 2.69 Å", "O2": "2 Mn at 1.91 and 1.95 Å (180° apart) and 4 Sr at 2.69 Å", "O3": "2 Ti at 1.91 Å (180° apart), 2 Sr at 2.74 Å and 2 Ca at 2.79 Å", "O4": "2 Ti at 1.92 and 1.95 Å (180° apart) and 4 Sr at 2.74 Å", "O5": "1 Mn at 1.88 Å, 1 Ti at 1.99 Å (Mn–O–Ti 180°) and 4 Sr at 2.72 Å", "O6": "1 Mn at 1.88 Å, 1 Ti at 1.93 Å (Mn–O–Ti 180°), 2 Sr at 2.72 Å and 2 Ca at 2.72 Å", "O7 and O10": "1 Mn at 1.88 Å, 1 Ti at 1.96 Å (Mn–O–Ti 179°), 1 Ca at 2.69 to 2.70 Å and 3 Sr at 2.70 to 2.74 Å", "O8": "2 Mn at 1.91 and 1.93 Å (178° apart), 1 Ca at 2.59 Å and 3 Sr (1 at 2.68, 1 at 2.70 and 1 at 2.73 Å)", "O9": "2 Ti at 1.91 and 1.93 Å (179° apart), 3 Sr (2 at 2.74 and 1 at 2.75 Å) and 1 Ca at 2.79 Å"}, "shortest_distances_of_other_pairs_Å": {"Ca–Mn": 3.22, "Sr–Mn": 3.29, "Sr–Ti": 3.32, "Ca–Ti": 3.35, "Sr–Ca": 3.76, "Sr–Sr": 3.8, "Mn–Ti": 3.81, "Ti–Ti": 3.81, "Mn–Mn": 3.82}, "lowest_mixture_of_other_formulas": [{"formula": "Sr3MnTi2O9", "space_group": "P-3m1", "share_of_atoms": 0.75, "formation_energy_eV_per_atom": -3.16, "structure_is_from": "Alexandria"}, {"formula": "Ca2Mn3O8", "space_group": "C2/m", "share_of_atoms": 0.163, "formation_energy_eV_per_atom": -2.432, "structure_is_from": "the Materials Project"}, {"formula": "Ca2MnO4", "space_group": "I4_1/acd", "share_of_atoms": 0.087, "formation_energy_eV_per_atom": -2.784, "structure_is_from": "the Materials Project"}], "energy_above_that_mixture_meV_per_atom": 28}, "notes_on_the_results": {"notes": ["Through its 12 O, Sr1 shares faces with 6 Sr, 4 Mn and 4 Ti, and corners with 4 Sr and 8 Ca. Through its 12 O, Sr2 shares faces with 2 Sr, 4 Ca, 4 Mn and 4 Ti, and corners with 12 Sr. Through its 12 O, Sr3 shares faces with 4 Sr, 2 Ca, 4 Mn and 4 Ti, and corners with 12 Sr. Through its 12 O, Ca shares faces with 6 Sr, 4 Mn and 4 Ti, and corners with 8 Sr and 4 Ca. Through its 6 O, Mn1 shares faces with 6 Sr and 2 Ca, and corners with 6 Mn (Mn–O–Mn 178 to 180°). Through their 6 O, Mn2 and Mn3 each share faces with 6 Sr and 2 Ca, and corners with 2 Mn (Mn–O–Mn 178 to 180°) and 4 Ti. Through their 6 O, Ti1 and Ti3 each share faces with 6 Sr and 2 Ca, and corners with 4 Mn and 2 Ti (Ti–O–Ti 179 to 180°). Through its 6 O, Ti2 shares faces with 6 Sr and 2 Ca, and corners with 6 Ti (Ti–O–Ti 179 to 180°).", "No other structure of this formula was found to lie lower.", "Occupations of the d shells' natural orbitals, out of 1 for each spin, with U = 1.7 eV on Mn and 1.4 eV on Ti: Mn1, majority 0.99 × 3, 0.46 × 2 and minority 0.30 × 2, 0.17, 0.16 × 2; Mn2, majority 0.99 × 3, 0.47, 0.45 and minority 0.33, 0.30, 0.16, 0.15 × 2; Mn3, majority 0.99 × 3, 0.47, 0.45 and minority 0.33, 0.30, 0.16, 0.15 × 2; Ti1, 0.29, 0.27, 0.19 × 3 in both spins. Other sites are left out.", "Whether the band gap is direct is left open, since the calculated cell is nearly 2 copies of a smaller one, whose bands it folds together."]}, "run_times": {"relaxation_and_ground_state": ["The learned potential PET-OMat, first guess at the structure, which DFT may not use (40 atoms): 11 s on 4 vCPUs (Intel Xeon).", "r²SCAN+U single point, 36 runs: from 22 s (40 atoms, 3×3×3 k-mesh, spin-polarised) to 2.3 min (80 atoms, 48 k-points, spin-polarised) on 16 vCPUs (AMD EPYC), summing to 37 min.", "r²SCAN+U search for the lowest filling of the orbitals (40 atoms, 8 k-points, spin-polarised, light settings): 6.0 min on 4 vCPUs (AMD EPYC).", "r²SCAN+U relaxation, 3 runs (spin-polarised, 6 steps): from 61 s (40 atoms, 48 k-points) to 2.6 min (80 atoms, 32 k-points) on 16 vCPUs (AMD EPYC), summing to 5.4 min.", "r²SCAN+U single point with band energies, 2 runs (40 atoms, 96 k-points, spin-polarised): 65 s (bands at 4 k-points) and 1.9 min (bands at 76 k-points) on 16 vCPUs (AMD EPYC).", "Together these used 13 vCPU-hours."]}}